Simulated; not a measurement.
{"material": "amorphous Si₀.₈Zr₀.₂O₂ on monolayer WSe₂", "family": "amorphous insulators on monolayer channels", "design": {"channel": "WSe2", "host": "Si", "guest": "Zr", "share": 0.2, "nitrogen": 0}, "what": "one periodic stack of amorphous Si₀.₈Zr₀.₂O₂ and monolayer WSe₂, with two interfaces", "formula": "W12Zr9H8O94Se24Si36", "method": "A stack is periodic, with one perfect trigonal prismatic sheet of 12 formula units between the two faces of a film of the insulator. The film was melted and quenched alone by the learned potential PET-MAD, with every mass set to 25 u, and four hydrogens on each face, which extra anions balance (two H₂O in an oxide). Restraints kept it within 21 Å, the anions apart, and each hydrogen on an anion near its face. That potential, with D3's dispersion, laid the sheet on the film and set the stack's height. Then r²SCAN+rVV10 relaxed its atoms for up to about eight steps at Γ, and r²SCAN at one other k-point lined up the sheet and the film's middle by the potentials at their atoms. The insulator's edges are medians over 6 cells of the glass alone, which PET-MAD quenched and r²SCAN relaxed. They are from PBE0 with 1/ε∞ of exact exchange, in one snapshot of PET-MAD's zero-point and 300 K vibrations. The sheet is cut from the 2H crystal, as r²SCAN+rVV10 relaxes that. Its edges are the free sheet's in HSE06, each moved as spin–orbit coupling moves r²SCAN's. The code is our DFT code, but for the crystal, the spin–orbit shifts and the glass's ε∞, which are VASP's.", "check_against_measurements": {"summary": "This method failed its check, against 20 barriers for holes by photoemission on MoS₂ and WS₂ of one or more layers. A change of insulator was 1.31 eV off (root mean square), where 0.5 was allowed and predicting no change gives 1.28. The values were 1.0 eV off, and the worst, one each of TiO₂ and ZnO, 2.5 eV. Three changes of channel on silica were 0.95 eV off, against 0.57. Six conduction edges by internal photoemission were from 0.4 eV too low to 1.4 eV too high. These figures are from before hydrogen was tethered to the anions in the melt. The channel's gap, which the barrier for electrons subtracts, is unchecked, as are the density, the permittivity and the bonds.", "properties": {}}, "caveats": ["The barriers rest on the dipoles of the film's faces, which the potential and the assumed amount of hydrogen set, and the standard errors leave that out. The potential feels no long-range field, and nothing keeps a film unpolarised. So a stack's barriers are for the film's middle, between faces whose own can differ by 2 eV. An insulator that is grown on a sheet may meet it quite differently, and its screening of the sheet's gap isn't included.", "A stack has a gap if r²SCAN gives it over 0.3 eV at its one k-point. The others are averaged in, and the mean is unsound if they are the majority.", "By our own rule, a cell is partly crystallised if its cations' strongest Bragg peak is over half a perfect crystal's. Glassy ones have 0.15 to 0.4 of it, and some lie between.", "The hybrid's gaps of these glasses can miss those of real films by about 2 eV either way. Silica's is 9.9 eV against a measured 8.9 (Afanas'ev and Stesmans, 2000).", "The quick quench leaves defects in some films, such as molecules of water, or silicon with under four anions."], "against_photoemission": "This very pair wasn't compared. In the check's SiO₂ on multilayer WSe₂, the insulator's conduction edge over the channel's valence edge is 0.41 eV below one group's measured value. This design may miss by another amount.", "this_stack": {"electron_barrier_ev": 1.73, "hole_barrier_ev": 5.49, "r2scan_gap_at_one_k_point_ev": 1.888}, "mean_of_all_stacks": {"electron_barrier_ev": 2.166, "hole_barrier_ev": 5.052, "percent_with_a_gap": 100.0}, "partly_crystallised": false, "strongest_bragg_peak_of_the_cations": 0.167, "closest_pair_across_without_hydrogen": {"atoms": "Se–O", "angstrom": 3.26}, "hydrogens_on_no_anion": 0, "oxygens_with_two_or_more_hydrogens": 0, "silicons_with_under_four_anions": 0, "quench_ps": 14.1, "structure_from_learned_potential": {"lattice_angstrom": [[11.424, 0.0, 0.0], [-5.712, 9.894, 0.0], [0.0, 0.0, 28.892]], "sites_fractional": [["W", 0.1669, 0.6445, 0.0641], ["Se", 0.8342, 0.3122, 0.0077], ["Se", 0.8351, 0.3131, 0.1229], ["W", 0.3339, 0.9787, 0.0651], ["Se", 0.9996, 0.6451, 0.0072], ["Se", 0.002, 0.6461, 0.1223], ["W", 0.1665, 0.1449, 0.0658], ["Se", 0.8343, 0.8126, 0.0074], ["Se", 0.8339, 0.8123, 0.1226], ["W", 0.3336, 0.4784, 0.0651], ["Se", 0.0015, 0.1461, 0.0077], ["Se", 0.9998, 0.1459, 0.1229], ["W", 0.5022, 0.8128, 0.0637], ["Se", 0.1673, 0.4773, 0.0069], ["Se", 0.1672, 0.4795, 0.1223], ["W", 0.501, 0.3124, 0.0664], ["Se", 0.1676, 0.9795, 0.0077], ["Se", 0.1669, 0.9779, 0.1228], ["W", 0.6681, 0.6454, 0.065], ["Se", 0.334, 0.3103, 0.009], ["Se", 0.3332, 0.3127, 0.1234], ["W", 0.8343, 0.9791, 0.065], ["Se", 0.5007, 0.6438, 0.007], ["Se", 0.5012, 0.6469, 0.1216], ["W", 0.6683, 0.1462, 0.0656], ["Se", 0.3341, 0.813, 0.0067], ["Se", 0.3351, 0.8099, 0.1206], ["W", 0.8337, 0.4787, 0.0653], ["Se", 0.5015, 0.1464, 0.0088], ["Se", 0.5006, 0.1442, 0.1234], ["W", 0.0003, 0.8122, 0.065], ["Se", 0.6663, 0.4773, 0.0079], ["Se", 0.6684, 0.4801, 0.1233], ["W", 0.0008, 0.3124, 0.0649], ["Se", 0.6694, 0.9815, 0.0071], ["Se", 0.6667, 0.9779, 0.1222], ["O", 0.3418, 0.8767, 0.7496], ["O", 0.4912, 0.2176, 0.4213], ["Si", 0.0687, 0.1599, 0.6688], ["Si", 0.3069, 0.9789, 0.7761], ["O", 0.1819, 0.1177, 0.6818], ["Si", 0.3957, 0.8693, 0.3511], ["O", 0.9169, 0.2145, 0.4434], ["O", 0.4973, 0.0201, 0.6817], ["O", 0.2717, 0.5996, 0.5927], ["O", 0.7601, 0.8812, 0.7611], ["Zr", 0.2416, 0.7959, 0.5071], ["Si", 0.4157, 0.8686, 0.7024], ["Si", 0.0312, 0.3245, 0.8592], ["O", 0.1303, 0.8812, 0.5034], ["Si", 0.9615, 0.167, 0.3973], ["Zr", 0.5722, 0.6304, 0.6533], ["O", 0.7399, 0.7965, 0.6772], ["O", 0.5779, 0.4022, 0.5221], ["O", 0.6687, 0.7948, 0.8387], ["O", 0.6809, 0.2747, 0.6678], ["O", 0.1171, 0.785, 0.2838], ["O", 0.1794, 0.087, 0.3431], ["O", 0.2295, 0.0484, 0.4304], ["O", 0.302, 0.7698, 0.6647], ["O", 0.42, 0.7424, 0.3582], ["Si", 0.7879, 0.2136, 0.2619], ["O", 0.4636, 0.5352, 0.5957], ["Si", 0.7553, 0.8855, 0.3999], ["O", 0.1936, 0.3577, 0.5717], ["O", 0.5994, 0.2751, 0.3383], ["O", 0.3282, 0.3273, 0.7342], ["O", 0.3919, 0.964, 0.4622], ["Si", 0.3243, 0.3357, 0.853], ["Si", 0.636, 0.1602, 0.3503], ["Si", 0.8479, 0.9043, 0.7117], ["O", 0.8613, 0.7337, 0.8017], ["O", 0.2282, 0.4899, 0.7542], ["O", 0.8776, 0.6454, 0.4635], ["Si", 0.2627, 0.1614, 0.2955], ["O", 0.7144, 0.2853, 0.2352], ["O", 0.7302, 0.1475, 0.896], ["O", 0.6547, 0.7696, 0.3652], ["O", 0.3733, 0.143, 0.5053], ["Si", 0.3369, 0.7523, 0.6114], ["O", 0.4042, 0.2985, 0.3102], ["O", 0.149, 0.2459, 0.8473], ["O", 0.2848, 0.0515, 0.2682], ["O", 0.2794, 0.8719, 0.2118], ["O", 0.9264, 0.0613, 0.695], ["O", 0.5225, 0.1256, 0.598], ["O", 0.0392, 0.1346, 0.6139], ["O", 0.6794, 0.173, 0.4748], ["O", 0.3399, 0.1061, 0.7439], ["O", 0.849, 0.0269, 0.3735], ["Zr", 0.0374, 0.9734, 0.483], ["Si", 0.6106, 0.3674, 0.6586], ["O", 0.6418, 0.2452, 0.8305], ["Si", 0.8034, 0.2622, 0.4411], ["O", 0.723, 0.8505, 0.5879], ["Si", 0.4846, 0.1776, 0.8478], ["Si", 0.0469, 0.3941, 0.3222], ["O", 0.0255, 0.5073, 0.3477], ["O", 0.3956, 0.032, 0.8226], ["Si", 0.2721, 0.4235, 0.7132], ["Si", 0.3271, 0.2031, 0.7066], ["O", 0.7374, 0.6435, 0.5679], ["Si", 0.9209, 0.5445, 0.4884], ["O", 0.9724, 0.8801, 0.7288], ["O", 0.7583, 0.2282, 0.3875], ["O", 0.6385, 0.3977, 0.6023], ["O", 0.81, 0.1222, 0.2235], ["O", 0.608, 0.7164, 0.5075], ["Si", 0.7342, 0.7698, 0.543], ["O", 0.4098, 0.7651, 0.4867], ["Si", 0.8175, 0.6654, 0.415], ["Si", 0.6024, 0.1226, 0.6437], ["O", 0.5178, 0.8217, 0.7225], ["Zr", 0.5152, 0.3656, 0.3755], ["O", 0.3794, 0.8922, 0.2964], ["O", 0.4506, 0.2631, 0.6693], ["O", 0.3544, 0.5278, 0.5139], ["Si", 0.1532, 0.2014, 0.5734], ["O", 0.9942, 0.2965, 0.911], ["O", 0.7001, 0.0614, 0.6284], ["Zr", 0.0757, 0.6969, 0.3451], ["O", 0.6752, 0.9171, 0.439], ["O", 0.4367, 0.5304, 0.2305], ["O", 0.6518, 0.0312, 0.8115], ["O", 0.4598, 0.5299, 0.3439], ["O", 0.9223, 0.6942, 0.3733], ["O", 0.1434, 0.4716, 0.8396], ["O", 0.8731, 0.4192, 0.4533], ["O", 0.1994, 0.236, 0.2662], ["O", 0.8697, 0.8687, 0.5165], ["Si", 0.2637, 0.9001, 0.2657], ["O", 0.4839, 0.1602, 0.9036], ["Si", 0.0028, 0.8673, 0.7828], ["O", 0.0979, 0.1258, 0.5244], ["O", 0.2974, 0.8288, 0.5728], ["Si", 0.2785, 0.5377, 0.807], ["Si", 0.7035, 0.492, 0.5549], ["O", 0.2889, 0.2009, 0.5884], ["Si", 0.3251, 0.5045, 0.5695], ["O", 0.8428, 0.4996, 0.538], ["Si", 0.2068, 0.148, 0.395], ["O", 0.671, 0.5398, 0.4028], ["O", 0.5008, 0.8094, 0.616], ["O", 0.9657, 0.967, 0.8167], ["O", 0.1493, 0.8916, 0.7918], ["O", 0.9349, 0.3215, 0.2822], ["Si", 0.3819, 0.1012, 0.4536], ["O", 0.399, 0.5453, 0.6863], ["O", 0.3487, 0.3731, 0.9074], ["O", 0.6441, 0.5127, 0.6778], ["O", 0.1377, 0.3204, 0.683], ["O", 0.0646, 0.1189, 0.4197], ["Si", 0.6417, 0.9321, 0.5939], ["O", 0.8438, 0.8234, 0.4237], ["Zr", 0.4589, 0.2334, 0.5623], ["Si", 0.46, 0.6537, 0.4834], ["O", 0.6192, 0.9733, 0.5433], ["Si", 0.8041, 0.8396, 0.8118], ["O", 0.3666, 0.4663, 0.822], ["O", 0.1951, 0.4713, 0.2996], ["O", 0.2501, 0.8207, 0.3755], ["O", 0.3212, 0.301, 0.3979], ["O", 0.5183, 0.0122, 0.3708], ["O", 0.692, 0.1231, 0.3042], ["Zr", 0.5592, 0.8429, 0.7912], ["O", 0.4651, 0.6196, 0.4292], ["Si", 0.7338, 0.1716, 0.8401], ["O", 0.0823, 0.6171, 0.4954], ["Zr", 0.34, 0.4336, 0.2846], ["O", 0.4026, 0.2584, 0.8368], ["O", 0.8961, 0.2556, 0.8254], ["O", 0.039, 0.2819, 0.3593], ["Zr", 0.5753, 0.9733, 0.4788], ["Si", 0.4958, 0.6618, 0.3747], ["O", 0.3776, 0.6973, 0.8126], ["H", 0.6578, 0.3028, 0.2554], ["H", 0.4663, 0.5811, 0.202], ["H", 0.8922, 0.1192, 0.2273], ["H", 0.3526, 0.9474, 0.1962], ["H", 0.8248, 0.1973, 0.9089], ["H", 0.5615, 0.1536, 0.9139], ["H", 0.0985, 0.1471, 0.8444], ["H", 0.4397, 0.4078, 0.9185]]}, "structure_after_r2scan": {"lattice_angstrom": [[11.424, 0.0, 0.0], [-5.712, 9.894, 0.0], [0.0, 0.0, 28.892]], "sites_fractional": [["W", 0.171, 0.5829, 0.0637], ["Se", 0.8377, 0.2501, 0.0062], ["Se", 0.838, 0.2505, 0.122], ["W", 0.3369, 0.9161, 0.064], ["Se", 0.0039, 0.5829, 0.006], ["Se", 0.0046, 0.5834, 0.1216], ["W", 0.1705, 0.0829, 0.0641], ["Se", 0.8378, 0.7504, 0.006], ["Se", 0.8377, 0.7502, 0.1216], ["W", 0.3362, 0.4164, 0.0639], ["Se", 0.0045, 0.084, 0.0061], ["Se", 0.0037, 0.0835, 0.1218], ["W", 0.5045, 0.7513, 0.0634], ["Se", 0.1703, 0.4163, 0.0056], ["Se", 0.1706, 0.417, 0.122], ["W", 0.505, 0.251, 0.0644], ["Se", 0.1709, 0.917, 0.0061], ["Se", 0.1705, 0.9164, 0.1219], ["W", 0.6717, 0.5832, 0.0637], ["Se", 0.3382, 0.2499, 0.007], ["Se", 0.3372, 0.2501, 0.122], ["W", 0.8373, 0.9169, 0.0638], ["Se", 0.5039, 0.5829, 0.006], ["Se", 0.5046, 0.5843, 0.1207], ["W", 0.6721, 0.0835, 0.0641], ["Se", 0.3371, 0.7502, 0.0058], ["Se", 0.3375, 0.7493, 0.1214], ["W", 0.8372, 0.4164, 0.064], ["Se", 0.5049, 0.0837, 0.0067], ["Se", 0.5047, 0.0833, 0.1216], ["W", 0.0044, 0.7503, 0.0639], ["Se", 0.6709, 0.4162, 0.006], ["Se", 0.6716, 0.4175, 0.122], ["W", 0.0044, 0.2508, 0.0639], ["Se", 0.6716, 0.9178, 0.0057], ["Se", 0.6707, 0.9164, 0.1218], ["O", 0.3235, 0.8852, 0.7459], ["O", 0.5061, 0.2461, 0.4295], ["Si", 0.0539, 0.1743, 0.6682], ["Si", 0.2964, 0.9944, 0.7713], ["O", 0.1669, 0.1309, 0.6809], ["Si", 0.4141, 0.8936, 0.3606], ["O", 0.9459, 0.2506, 0.4469], ["O", 0.4629, 0.017, 0.6733], ["O", 0.2733, 0.5868, 0.5955], ["O", 0.742, 0.8874, 0.7574], ["Zr", 0.2581, 0.8181, 0.5115], ["Si", 0.4032, 0.8755, 0.7008], ["Si", 0.0068, 0.343, 0.849], ["O", 0.1477, 0.9052, 0.5092], ["Si", 0.9793, 0.1931, 0.4008], ["Zr", 0.5678, 0.6286, 0.6477], ["O", 0.7213, 0.8042, 0.6718], ["O", 0.5818, 0.4336, 0.5252], ["O", 0.6713, 0.836, 0.8389], ["O", 0.6585, 0.273, 0.6699], ["O", 0.1627, 0.8077, 0.2849], ["O", 0.1999, 0.1029, 0.3457], ["O", 0.2415, 0.0672, 0.4341], ["O", 0.3024, 0.7567, 0.6653], ["O", 0.4293, 0.7604, 0.3644], ["Si", 0.7972, 0.2151, 0.2707], ["O", 0.4327, 0.4801, 0.5929], ["Si", 0.7695, 0.9102, 0.4028], ["O", 0.1736, 0.3508, 0.5586], ["O", 0.5987, 0.2762, 0.3453], ["O", 0.325, 0.343, 0.7307], ["O", 0.4048, 0.003, 0.474], ["Si", 0.2818, 0.3307, 0.8486], ["Si", 0.6509, 0.1753, 0.3599], ["Si", 0.8279, 0.9114, 0.7077], ["O", 0.8555, 0.7604, 0.8022], ["O", 0.2371, 0.514, 0.7515], ["O", 0.9259, 0.6848, 0.4547], ["Si", 0.2832, 0.1808, 0.2982], ["O", 0.7092, 0.262, 0.2396], ["O", 0.7085, 0.1785, 0.8887], ["O", 0.668, 0.7955, 0.3678], ["O", 0.3676, 0.1905, 0.5094], ["Si", 0.3413, 0.7401, 0.6129], ["O", 0.4213, 0.3203, 0.3139], ["O", 0.1135, 0.2601, 0.8313], ["O", 0.31, 0.0754, 0.2699], ["O", 0.3477, 0.9044, 0.2187], ["O", 0.9106, 0.0716, 0.6939], ["O", 0.5098, 0.156, 0.5949], ["O", 0.0176, 0.1526, 0.6138], ["O", 0.7084, 0.1912, 0.483], ["O", 0.3396, 0.1214, 0.7373], ["O", 0.859, 0.055, 0.378], ["Zr", 0.0335, 0.9645, 0.4825], ["Si", 0.6053, 0.3782, 0.6596], ["O", 0.6144, 0.2668, 0.8227], ["Si", 0.8262, 0.289, 0.4486], ["O", 0.7509, 0.9074, 0.5804], ["Si", 0.4591, 0.1968, 0.8418], ["Si", 0.0591, 0.4173, 0.3254], ["O", 0.0465, 0.5344, 0.3528], ["O", 0.3781, 0.0453, 0.8191], ["Si", 0.2694, 0.4401, 0.7104], ["Si", 0.3174, 0.2173, 0.7021], ["O", 0.7085, 0.661, 0.58], ["Si", 0.9379, 0.581, 0.4909], ["O", 0.9493, 0.8812, 0.7231], ["O", 0.774, 0.2583, 0.3957], ["O", 0.6525, 0.4227, 0.6052], ["O", 0.8292, 0.119, 0.2386], ["O", 0.6046, 0.7367, 0.5132], ["Si", 0.7367, 0.7902, 0.5454], ["O", 0.4121, 0.7825, 0.4807], ["Si", 0.8421, 0.6926, 0.4098], ["Si", 0.5767, 0.1297, 0.6398], ["O", 0.516, 0.8474, 0.7223], ["Zr", 0.5288, 0.3839, 0.3793], ["O", 0.4182, 0.9403, 0.3076], ["O", 0.4379, 0.2811, 0.6623], ["O", 0.3558, 0.5451, 0.513], ["Si", 0.123, 0.1943, 0.5707], ["O", 0.9725, 0.3084, 0.9005], ["O", 0.6743, 0.0676, 0.6261], ["Zr", 0.0989, 0.7244, 0.3457], ["O", 0.696, 0.9348, 0.4458], ["O", 0.4556, 0.5496, 0.2355], ["O", 0.6321, 0.0551, 0.8055], ["O", 0.4733, 0.5507, 0.3466], ["O", 0.9368, 0.727, 0.3647], ["O", 0.1197, 0.4928, 0.8309], ["O", 0.8814, 0.4423, 0.4628], ["O", 0.2151, 0.253, 0.2702], ["O", 0.8691, 0.8348, 0.5165], ["Si", 0.3088, 0.9325, 0.2693], ["O", 0.4585, 0.1935, 0.8979], ["Si", 0.9903, 0.8859, 0.7771], ["O", 0.0556, 0.1054, 0.5247], ["O", 0.3063, 0.825, 0.5769], ["Si", 0.2666, 0.5564, 0.806], ["Si", 0.7038, 0.5217, 0.5587], ["O", 0.2517, 0.187, 0.5888], ["Si", 0.312, 0.4901, 0.5656], ["O", 0.8508, 0.5622, 0.5382], ["Si", 0.2193, 0.1646, 0.3975], ["O", 0.6951, 0.5633, 0.4027], ["O", 0.5088, 0.796, 0.6132], ["O", 0.9587, 0.997, 0.8067], ["O", 0.1376, 0.9127, 0.7847], ["O", 0.9362, 0.3448, 0.2891], ["Si", 0.3899, 0.1357, 0.4619], ["O", 0.3954, 0.556, 0.6804], ["O", 0.2757, 0.3205, 0.9039], ["O", 0.6373, 0.5206, 0.6812], ["O", 0.1286, 0.3356, 0.6828], ["O", 0.0764, 0.1357, 0.4209], ["Si", 0.6333, 0.9425, 0.5912], ["O", 0.8634, 0.8478, 0.4228], ["Zr", 0.4424, 0.2765, 0.569], ["Si", 0.4645, 0.6729, 0.4839], ["O", 0.5823, 0.9709, 0.5435], ["Si", 0.7982, 0.8665, 0.8091], ["O", 0.3424, 0.4803, 0.8283], ["O", 0.2039, 0.4895, 0.3003], ["O", 0.2651, 0.845, 0.3821], ["O", 0.3335, 0.3183, 0.4002], ["O", 0.5403, 0.0279, 0.3863], ["O", 0.7081, 0.1331, 0.3159], ["Zr", 0.5498, 0.8644, 0.7911], ["O", 0.4854, 0.6362, 0.4317], ["Si", 0.7109, 0.1987, 0.8331], ["O", 0.0953, 0.6401, 0.5025], ["Zr", 0.351, 0.4515, 0.2876], ["O", 0.3658, 0.2633, 0.8275], ["O", 0.8704, 0.2829, 0.8159], ["O", 0.0555, 0.305, 0.3618], ["Zr", 0.5827, 0.9971, 0.4771], ["Si", 0.5105, 0.682, 0.3773], ["O", 0.3684, 0.716, 0.8116], ["H", 0.6554, 0.2911, 0.2564], ["H", 0.477, 0.5745, 0.2033], ["H", 0.9188, 0.1317, 0.2382], ["H", 0.4183, 0.9783, 0.2013], ["H", 0.8033, 0.222, 0.9013], ["H", 0.5336, 0.188, 0.9114], ["H", 0.0583, 0.1611, 0.8255], ["H", 0.3354, 0.2962, 0.9197]]}, "definitions": "The barrier for holes is the channel's valence edge less the insulator's, and that for electrons is the insulator's conduction edge less the channel's. By our own rule, the glass's valence edge passes over one filled level for every 20 anions, which in oxides usually puts it 0.2 to 0.7 eV under the highest, and with nitrogen can put it further. Its conduction edge passes over up to as many empty levels that are spread over fewer than ten atoms.", "run_times": ["r²SCAN and HSE06 on the channel in our DFT code, 2 runs (3 to 12 atoms): 24 to 45 s each on 16 vCPUs (AMD EPYC, Intel Xeon).", "melt, quench and vibrations of the glass with PET-MAD, 6 runs (105 atoms): 2,096 to 2,919 s each on 4 vCPUs (AMD EPYC).", "r²SCAN relaxation of the glass in our DFT code, 6 runs (105 atoms): 147 to 298 s each on 16 vCPUs (AMD EPYC, Intel Xeon).", "levels of the glass in our DFT code, once with HSE06 and twice with dielectric-dependent PBE0, 6 runs (105 atoms): 172 to 448 s each on 16 vCPUs (AMD EPYC, Intel Xeon).", "melt and quench of the film with PET-MAD, 16 runs (147 atoms): 1,331 to 2,833 s each on 4 vCPUs (AMD EPYC, Intel Xeon).", "relaxation of the sheet on the film with PET-MAD and D3, 16 runs (183 atoms): 484 to 774 s each on 4 vCPUs (AMD EPYC).", "r²SCAN+rVV10 relaxation of the stack in our DFT code, 16 runs (183 atoms): 76 to 252 s each on 16 vCPUs (AMD EPYC, Intel Xeon)."]}